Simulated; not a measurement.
{"formula": "Cu3Ag5", "space_group": "P4mm", "property": "orbital make-up of the electronic states", "method": {"name": "r²SCAN, with Löwdin's projections of the states", "program": "our DFT code", "known_error": "In our tests on 61 crystals, our DFT code and VASP agreed within 0.05 eV on a centre and 1 point on a share nine times in ten, but another choice of orbitals often changes a share by 10 to 60% of itself, and typically moves a centre by 0.1 eV, or by 0.3 for an early metal's d and 0.7 for a metal's p."}, "notes": ["Our DFT code projects the states on free atoms' orbitals, made orthogonal by Löwdin's method, and our own script averages over energy, so counts and shares are approximate.", "A shell's centre is the mean energy of the middle 80% of its filled states, over all its element's atoms, and its marks are the means around their 10% and 90% points. Its count includes its share of the bonds, so a formally empty shell has one too.", "Energies are from the Fermi level, and states are counted down to −12 eV. A shell may have gaps between its marks, so its centre is a mean and needn't be a level. Weight in a distant band can pull a mark far out, and the centre too.", "Densities of states are of both spins, and are converged to about 5%, except beside narrow peaks and in dips. Those at the Fermi level are averaged over about 0.1 eV, so beside a steep edge they take in its tail."], "caution": "Some of these results are doubtful; see the notes after them.", "structure": {"cell": {"a": 2.859, "c": 14.78}, "sites": [["Cu", "1a", 0, 0, 0], ["Cu", "1a", 0, 0, 0.2398], ["Cu", "1b", 0.5, 0.5, 0.3345], ["Ag", "1a", 0, 0, 0.4546], ["Ag", "1a", 0, 0, 0.7384], ["Ag", "1b", 0.5, 0.5, 0.1197], ["Ag", "1b", 0.5, 0.5, 0.5967], ["Ag", "1b", 0.5, 0.5, 0.8804]], "relaxed_in": "r²SCAN", "starting_structure": "a calculated one from the Open Quantum Materials Database"}, "values": {"filled_shells": {"Cu 3d": {"electrons_per_atom": 9.8, "centre_eV": -2.7, "lower_mark_eV": -4.3, "upper_mark_eV": -1.9}, "Ag 4d": {"electrons_per_atom": 9.9, "centre_eV": -4.92, "lower_mark_eV": -6.3, "upper_mark_eV": -3.3}}, "states_at_the_fermi_level_per_eV_per_atom": 0.27, "mean_states_per_eV_per_atom_in_ranges_from_the_fermi_level": {"−1.5 to 0 eV": 0.28, "−0.3 to 0 eV": 0.27, "0 to 0.3 eV": 0.27, "0 to 1.5 eV": 0.26}, "shares_at_the_fermi_level_percent": {"Cu 3d": 12, "Ag 4d": 10, "the rest": 78}, "states_at_the_fermi_level_per_eV_per_atom_of_its_element": {"Cu 3d": 0.086, "Ag 4d": 0.042}}, "ground_state": {"method": "r²SCAN", "program": "our DFT code", "energy_above_hull_meV_per_atom": 71, "magnetic_order": "none"}, "notes_on_the_results": {"notes": ["Within 1.5 eV of the Fermi level the density of states, per eV and atom and averaged over about 0.1 eV, is highest (0.33) at the lower end of that range. Within 1.5 eV of the Fermi level it is lowest (0.25) at +1.25 eV.", "The rest of the states lies in shells that aren't named, such as most elements' outer s, or in no orbital, as between the atoms. At the Fermi level it is so large that the named shells are a poor description. Most metals' empty p shells aren't projected on, so their neighbours' counts and shares take in part of that weight.", "The remaining notes are on the crystal's structure and ground state.", "Another structure of this formula, one from OQMD in space group P4/mmm, lies 25 meV per atom below the crystal."]}, "run_times": {"this_property": ["Our DFT code, r²SCAN single point with density of states (8 atoms, 432 k-points, 2,645-point k-mesh for the density of states): 21 s on 16 vCPUs (AMD EPYC)."]}}